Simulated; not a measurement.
{"formula": "Na3La2PuTe6", "space_group": "C2/m", "property": "refractive index and optical absorption", "method": {"name": "r²SCAN+rVV10 by independent particles, moved to HSE06's gap, without excitons, local fields, phonons or spin–orbit coupling", "program": "dft", "known_error": "We have no test on magnets, and in our tests on 54 other crystals with direct gaps over 1.2 eV, it missed the refractive index measured below the gap by 3% on average."}, "notes": ["Spin–orbit coupling, which is left out, splits a partly filled f shell, and may change the gap and this spectrum markedly.", "The onsets share the error of HSE06's gap. We have no test on such magnets, and in our tests on four magnetic dioxides of actinides HSE06 missed the measured gap by 0.3 eV on average.", "The remaining notes are on the crystal's structure and ground state.", "A partly filled 5f shell has several states in r²SCAN, and a calculation can end in one that is up to 0.1 eV per atom above the lowest, with another gap and another ranking of the magnetic orders.", "With moments on an open 5f shell, the gap in r²SCAN+rVV10 was typically one to two thirds of HSE06's in our tests, both without spin–orbit coupling, which may narrow them.", "With spin–orbit coupling a gap in r²SCAN+rVV10 is usually too narrow, so it needn't be nearer the real one than the gap without.", "r²SCAN+rVV10 can choose the wrong magnetic order, or give one to a crystal that really has none."], "caution": "The crystal's structure or ground state is in some doubt; see the notes after the results.", "structure": {"cell": {"a": 7.954, "b": 13.732, "c": 7.835, "beta": 109.69}, "sites": [["Na", "2a", 0, 0, 0], ["Na", "4g", 0, 0.332, 0], ["La", "4h", 0, 0.1665, 0.5], ["Pu", "2d", 0, 0.5, 0.5], ["Te", "4i", 0.2535, 0, 0.7435], ["Te", "8j", 0.2448, 0.3364, 0.7439]], "relaxed_in": "r²SCAN+rVV10", "starting_structure": "a calculated one from the Alexandria database"}, "values": {"refractive_index_at_long_wavelengths": 2.46, "electronic_permittivity": 6.07, "refractive_index_at_589_nm": 2.69, "refractive_index_at_589_nm_by_polarisation": {"perpendicular to the ab plane": 2.53, "along b": 2.76, "along a": 2.76}, "birefringence_at_long_wavelengths": 0.155, "birefringence_at_589_nm": 0.233, "abbe_number": null, "onset_of_direct_absorption_at_1_per_μm_eV": 2.32, "onset_above_band_gap_eV": 0.38, "onset_of_direct_absorption_at_10_per_μm_eV": 3.24, "direct_absorption_at_589_nm_per_μm": 0, "efficiency_of_an_ideal_solar_cell_0.5_μm_thick_by_direct_absorption_percent": 11.7}, "ground_state": {"method": "r²SCAN+rVV10", "program": "dft", "energy_above_hull_meV_per_atom": 0, "magnetic_order": "antiferromagnetic", "kind_of_order_is_decided_in_this_method": false}, "notes_on_the_results": {"notes": ["Every transition is moved up by 1.15 eV, which makes the least direct gap 2.12 eV, as in HSE06. The band gap in HSE06 is 1.95 eV, and without phonons nothing is absorbed between the two.", "The transition across r²SCAN+rVV10's least direct gap is forbidden or nearly so: its Kane energy 2|p|²/m is under 0.01 eV. The first transition at that point whose mean Kane energy is 1 eV or more lies 1.64 eV higher.", "Some polarisation reaches 1 per μm at 2.31 eV, and at 2.68 eV all of them do, a spread of 0.37 eV. The first polarisation lies along b and the last at 42° from c, 90° apart. In between, the strongest absorption falls back to 0.80 per μm, at 2.43 eV.", "Up to 9 eV, the mean ε₂, smoothed by 0.1 eV, has peaks of 8.0 at 4.1 eV and 10 at 6.6 eV.", "The mean index rises by 0.2038 from 656 to 486 nm, for an Abbe number of 8.3, which doesn't count, since the crystal absorbs at or near those wavelengths.", "Sunlight (AM1.5G) offers 15.9 mA/cm² above the band gap of 1.95 eV, of which a film 500 nm thick on a mirror, with no reflection at its front, absorbs 7.8 by direct transitions. With only the radiative loss of a perfect absorber with that gap, a film's efficiency would be 11.7%. That is as uncertain as the absorption near the edge.", "The shift exceeds the gap that it corrects, so the strength of the absorption near the edge is uncertain. Where that absorption is strong, the index is uncertain too, even at long wavelengths. In a magnet one shift for all transitions is crude, and those within an ion's own shell, which colour many such crystals, are missing. With Pu, spin–orbit coupling could lower the edge by anything from almost nothing to about 1.2 eV, and no value from this spectrum is corrected for that. If p, d or f levels of Pu and Te form a band edge, spin–orbit coupling mixes them, which can brighten a weak or forbidden transition, though not one that parity forbids, and can shrink the spread between polarisations. r²SCAN+rVV10 misplaces the f levels of La and Pu, so the transitions from or to them are unreliable.", "The remaining notes are on the crystal's structure and ground state.", "The ground state's moments on plutonium are the spins alone, without the orbital moments that spin–orbit coupling brings. The real moments on plutonium, and their order, may be quite different, or they may vanish.", "The magnetic order is undecided, since the lowest states are too close to rank with confidence.", "The gap depends on the order: in r²SCAN+rVV10 and on the same k-points, another state, with a net moment of 5.0 μB per formula unit, has a gap that is 0.13 eV narrower.", "The ground state's band edges weren't searched for again with spin–orbit coupling, so its gap with that may be too wide."]}, "run_times": {"this_property": ["HSE06 single point with band energies, 2 runs (24 atoms, 12 k-points, bands at 4 k-points, spin-polarised): 26 to 29 min each on 32 vCPUs (Intel Xeon).", "PBEsol+U single point, 2 runs (24 atoms, 4 k-points, spin-polarised): 37 s to 7.8 min each on 4 vCPUs (Intel Xeon).", "PBEsol+U search for the lowest filling of the orbitals (24 atoms, 4 k-points, spin-polarised, light settings): 7.7 min on 4 vCPUs (Intel Xeon).", "r²SCAN+rVV10 single point with independent-particle optics, 2 runs (24 atoms, 48 k-points, spin-polarised): 7.1 min (1 k-point for the optics, 112 empty bands) and 1.8 h (210 empty bands, k·p interpolation between the k-points) on 16 vCPUs (Intel Xeon).", "Together these used 61 vCPU-hours."]}}